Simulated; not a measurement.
{"formula": "AgZn2AlS4", "space_group": "I-42m", "property": "point defect", "of": {"defect": "F on S's site"}, "method": {"name": "r²SCAN supercell at one k-point, searched from several starting structures in PBEsol, corrected for its size, and set against HSE06's band edges", "program": "VASP 6.6.1, with our DFT code for the band edges and the permittivity, and pydefect 0.10.1 for the correction", "known_error": "Twenty donors' levels were 0.15 eV from measured ones on average, but the seven deeper than 0.1 eV were 0.4 off and the worst 1.4; formation energies were 0.5 eV off for Schottky and Frenkel pairs, nearly all in halides, and a like calculation of neutral oxygen vacancies was 0.8 eV off."}, "notes": ["Charges from +1 to −1 were calculated, in a supercell of 48 atoms whose images lie 10.2 Å apart. There, at one mean-value k-point, away from Γ, VASP relaxed ten defect structures with PBEsol, and then, with r²SCAN, the best at each charge that the defect held. A relaxation stops, often at its first step in the second functional, once it is predicted to gain under 4 meV more in the first or 8 meV in the second, and that gain is counted. One that runs out of steps may have up to 50 meV left. The size correction (after Kumagai and Oba) uses a static permittivity of 8.1 to 8.3 by axis.", "F₂ is taken as no richer than at 1000 K and 1 bar, and all else is at 0 K.", "The remaining notes are on the crystal's structure and ground state.", "r²SCAN puts Cu's and Ag's filled d levels too high, so such a compound's gap is typically 0.6 to 1.1 eV too narrow, and can close."], "caution": "Some of these results are doubtful; see the notes after them.", "structure": {"cell": {"a": 5.538, "c": 10.63}, "sites": [["Ag", "2a", 0, 0, 0], ["Zn", "4d", 0, 0.5, 0.25], ["Al", "2b", 0, 0, 0.5], ["S", "8i", 0.2292, 0.2292, 0.3711]], "relaxed_in": "r²SCAN", "starting_structure": "a calculated one from the Alexandria database"}, "values": {"host_band_gap_eV": 3.09, "stable_charges": [1, -1], "further_charges_may_be_stable": true, "transition_levels": [{"charges": "+1/-1", "above_valence_band_eV": 2.35, "below_conduction_band_eV": 0.74}], "formation_energy_with_fermi_level_at_valence_band_top_eV": {"+1": 0.28, "-1": 4.99}, "formation_energy_with_fermi_level_in_mid_gap_eV": 1.83, "growth_for_these_energies": {"favours_the_defect": "most", "chemical_potentials_from_elements_at_0_K_eV": {"F": -4.5, "S": -0.84}, "in_equilibrium_with": ["the phases into which the crystal would decompose, in its place", "elemental Ag", "solid ZnS from the Materials Project", "solid AlF₃ from the Materials Project", "solid ZnAl₂S₄ from the Materials Project"]}}, "ground_state": {"method": "r²SCAN", "program": "our DFT code", "energy_above_hull_meV_per_atom": 13, "magnetic_order": "none"}, "notes_on_the_results": {"notes": ["Aligned by the mean electrostatic potential, HSE06's valence-band top lies 0.51 eV below r²SCAN's, and its conduction-band bottom 0.16 eV above r²SCAN's, whose gap is 2.42 eV with the supercell's settings. Unless it is said below, a deep level stays put while those edges move, so its depth changes by that edge's shift.", "The level (+1/−1) takes more than one electron at once, but there the charge 0 lies 0.08 eV higher with its electron self-trapped (and its self-interaction taken out), so near that a negative U isn't shown.", "At a charge of +1, it has 1 Al at 1.71 Å and 1 Ag at 2.66 Å, where S had 1 Al at 2.26 Å, 2 Zn at 2.35 Å and 1 Ag at 2.52 Å (of which 2 Zn are now 2.98 to 3.24 Å away), and lies 0.5 Å off the site. At a charge of −1, it has 1 Al at 1.77 Å and 1 Zn at 2.04 Å, where S had 1 Al at 2.26 Å, 2 Zn at 2.35 Å and 1 Ag at 2.52 Å (of which 1 Ag is now 2.88 Å away and 1 Zn is now 3.19 Å away), and lies 1.5 Å off the site, and one Ag atom has moved 0.8 Å towards the defect's site.", "These energies put the crystal 13 meV per atom above its competing phases of other formulas, which is within the functional's error, so it is taken as level with them, which narrows the chemical potentials' range or fixes them.", "The following capture's numbers are only for information, and aren't settled, since one of its two states is never stable. At a charge of 0 the defect can capture a hole from the valence-band top, which frees 2.43 eV. The atoms then move, by 11.7 amu^½ Å in mass-weighted distance, and give 1.36 eV to phonons, so the emission peaks at 1.07 eV. Of that relaxation, 0.15 eV is the correction for the cell's size, mostly for the ions' polarisation beyond it. The motion and its forces are only those within the cell. By the forces that set off that motion, the phonons' mean energy is 18 meV, and so the Huang–Rhys factor is 75. That makes the band 0.37 eV wide at half its height in the cold, and 0.64 eV at 300 K. The two states' parabolas cross 0.21 eV up, which is the classical barrier to capture without light. Any error in HSE06's gap passes into these energies. This capture is at the level (+1/0), 2.43 eV above the valence-band top and 0.66 eV below the conduction-band bottom. That isn't among the levels above, since the state at a charge of 0 misses being stable by 0.08 eV where it comes nearest. In that state the electron traps itself. 27% of its orbital is on one Zn, with 24% on one Ag and 16% in all on two S nearby. The Zn's 3 bonds to S, of 2.26 to 2.28 Å, lengthen by between 0.10 and 0.24 Å. The Zn moves 0.65 Å relative to those neighbours. Of the atoms that hold it, one Ag and one Zn close from 4.19 to 2.76 Å.", "With the Fermi level at the valence-band top, the formation energy is 2.72 eV at a charge of 0. By these runs that charge is never stable.", "Only the nearest neighbours are listed, so longer bonds may be left out. HSE06 often makes so wide a gap too narrow, by a few tenths of an eV or, in the widest, by over 2 eV, so levels may lie further from one edge or both than is given, and one just inside the true gap may be missed. The edges' error also passes into the formation energies of charged states, and of those with a shallow or localised carrier."]}, "run_times": {"this_property": ["Our DFT code, r²SCAN single point (8 atoms, 75 k-points): 6 s on 4 vCPUs (AMD EPYC).", "Our DFT code, HSE06 single point with band energies (8 atoms, 75 k-points, bands at 3 k-points): 30 s on 16 vCPUs (AMD EPYC).", "Our DFT code, r²SCAN single point with band energies (8 atoms, 147 k-points, bands at 4 k-points): 8 s on 4 vCPUs (AMD EPYC).", "Our DFT code, r²SCAN DFPT Γ-point phonons, permittivity and Born charges with their ground state (8 atoms, 5×5×5 k-mesh, further k-points of its own for the field's response): 22 s on 16 vCPUs (AMD EPYC).", "pydefect, finite-size charge corrections, 15 runs: 2 to 5 s each on 4 vCPUs (AMD EPYC), summing to 46 s.", "Its runs, timed or not, include those on the perfect crystal, and any on an element, but not those behind its hull of competing phases."]}}